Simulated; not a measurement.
{"formula": "Ta5Nb4W", "space_group": "P4/mmm", "property": "electric field gradients and quadrupole couplings", "method": {"name": "r²SCAN", "program": "dft", "known_error": "In our tests on 74 crystals, 83 quadrupole couplings of various elements lay typically 10% from the measured ones, and within 25% four times in five, though small ones can be far off."}, "notes": ["Spin–orbit coupling is left out, which can move the gradients at and beside Ta and W. In our tests it moved some heavy elements' by next to nothing, and Bi's in Bi₂Se₃ by over half."], "caution": "Some of these results are doubtful; see the notes after them.", "values": {"sites": null}, "structure": {"cell": {"a": 3.283, "c": 16.503}, "sites": [["Ta", "1a", 0, 0, 0], ["Ta", "2g", 0, 0, 0.2019], ["Ta", "2g", 0, 0, 0.4046], ["Nb", "2h", 0.5, 0.5, 0.1011], ["Nb", "2h", 0.5, 0.5, 0.3021], ["W", "1d", 0.5, 0.5, 0.5]], "relaxed_in": "r²SCAN", "starting_structure": "a calculated one from the Alexandria database"}, "ground_state": {"method": "r²SCAN", "program": "dft", "energy_above_hull_meV_per_atom": 16, "magnetic_order": "none"}, "notes_on_the_results": {"notes": ["The gradients are for atoms at rest. Vzz is the tensor's principal value of largest size, in 10²¹ V/m², and η its asymmetry. C_Q is the size of eQVzz/h, for ⁹³Nb, which has spin 9/2 and Q = −320 mb (Stone, IAEA, INDC(NDS)-0833, 2021). A site's number counts its element's sites in the structure's order. None is given as a value, since a gradient at Nb didn't settle.", "The gradient at Nb1 didn't settle, since its Vzz of about −0.05 changes by 0.11 on a coarser mesh of k-points.", "The gradient at Nb2 didn't settle, since its Vzz of about −0.37 changes by 0.14 on a coarser mesh of k-points.", "Vzz at other sites: Ta1 +1.09, Ta2 +2.56, Ta3 −1.22, W −3.50.", "At another element's site that isn't called unsure, a coarser mesh of k-points may change the gradient by up to a quarter, or by 0.04 × 10²¹ V/m² where it is small."]}, "run_times": {"this_property": ["r²SCAN single point with electric field gradients (10 atoms, 2,352 k-points): 14 s on 16 vCPUs (AMD EPYC).", "r²SCAN single point with electric field gradients (10 atoms, 1,024 k-points): 17 s on 4 vCPUs (AMD EPYC).", "Together these used 4.9 vCPU-minutes."]}}